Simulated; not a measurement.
{"formula": "K2CaCu2Br6", "space_group": "C2/m", "property": "electric field gradients and quadrupole couplings", "method": {"name": "r²SCAN+rVV10", "program": "dft", "known_error": "In our tests on 74 crystals, 83 quadrupole couplings of various elements lay typically 10% from the measured ones, and within 25% four times in five, though small ones can be far off."}, "notes": ["The gradients are for atoms at rest. Vzz is the tensor's principal value of largest size. A coupling is the size of eQVzz/h, for the isotope's tabulated quadrupole moment Q (Stone, IAEA, INDC(NDS)-0833, 2021). A site's number counts its element's sites in the structure's order.", "The remaining notes are on the crystal's structure and ground state.", "r²SCAN binds monovalent Cu in halides too weakly against divalent Cu and the metal, by 0.3 to 0.5 eV for each Cu atom in our tests against measurement. So it makes the real CuCl, CuBr and CuI unstable, and halides with less Cu too stable.", "r²SCAN+rVV10 puts Cu's and Ag's filled d levels too high, so such a compound's gap is typically 1 to 2 eV too narrow, and can close."], "caution": "Some of these results are doubtful; see the notes after them.", "structure": {"cell": {"a": 13.244, "b": 7.679, "c": 7.692, "beta": 121.38}, "sites": [["K", "4i", 0.2382, 0, 0.7066], ["Ca", "2a", 0, 0, 0], ["Cu", "4i", 0.4533, 0, 0.3038], ["Br", "4i", 0.2458, 0, 0.133], ["Br", "8j", 0.0617, 0.2493, 0.3173]], "relaxed_in": "r²SCAN+rVV10", "starting_structure": "a calculated one from the Alexandria database"}, "values": {"sites": {"K": {"Vzz_1e21_V_per_m2": -0.65, "asymmetry": 0.33, "isotope": "39K", "quadrupole_coupling_size_MHz": 0.951, "highest_NQR_line_MHz": 0.484}, "Ca": {"Vzz_1e21_V_per_m2": -0.81, "asymmetry": 0.93, "isotope": "43Ca", "quadrupole_coupling_size_MHz": 0.799, "highest_NQR_line_MHz": 0.155}, "Cu": {"Vzz_1e21_V_per_m2": 10.1, "asymmetry": 0.04, "Vzz_axis": "towards a neighbouring Cu", "isotope": "63Cu", "quadrupole_coupling_size_MHz": 54.0, "highest_NQR_line_MHz": 27.0}, "Br1": {"Vzz_1e21_V_per_m2": 19.2, "asymmetry": 0.13, "isotope": "79Br", "quadrupole_coupling_size_MHz": 144, "highest_NQR_line_MHz": 72.0}, "Br2": {"Vzz_1e21_V_per_m2": 15.2, "asymmetry": 0.37, "isotope": "79Br", "quadrupole_coupling_size_MHz": 113, "highest_NQR_line_MHz": 57.9}}}, "ground_state": {"method": "r²SCAN+rVV10", "program": "dft", "energy_above_hull_meV_per_atom": 68, "magnetic_order": "none"}, "notes_on_the_results": {"notes": ["By Löwdin's projections, Cu's d orbitals hold 9.88 electrons, and dxy + dx²−y² − (dxz + dyz)/2 − dz² is +0.03, with z along the axis of Vzz. These counts move charge from anions to cations, so they compare only between sites with like neighbours, and to about 0.03 electron. A positive imbalance makes Vzz more positive, but uneven p orbitals, which aren't counted, often outweigh it.", "Where the asymmetry is near 1, Vzz's sign and axis say little."]}, "run_times": {"this_property": ["r²SCAN+rVV10 single point with electric field gradients (11 atoms, 5×5×5 k-mesh): 9 s on 16 vCPUs (Intel Xeon).", "r²SCAN+rVV10 single point (11 atoms, 5×5×5 k-mesh): 14 s on 16 vCPUs (Intel Xeon).", "Together these used 6.1 vCPU-minutes."]}}